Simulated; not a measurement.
{"formula": "TiPd", "space_group": "Pmma", "property": "orbital make-up of the electronic states", "method": {"name": "r²SCAN, with Löwdin's projections of the states", "program": "our DFT code", "known_error": "In our tests on 61 crystals, our DFT code and VASP agreed within 0.05 eV on a centre and 1 point on a share nine times in ten, but another choice of orbitals often changes a share by 10 to 60% of itself, and typically moves a centre by 0.1 eV, or by 0.3 for an early metal's d and 0.7 for a metal's p."}, "notes": ["Our DFT code projects the states on free atoms' orbitals, made orthogonal by Löwdin's method, and our own script averages over energy, so counts and shares are approximate.", "A shell's centre is the mean energy of the middle 80% of its filled states, over all its element's atoms, and its marks are the means around their 10% and 90% points. Its count includes its share of the bonds, so a formally empty shell has one too.", "Energies are from the Fermi level, and states are counted down to −12 eV, or −17 for Ti 3d. A shell may have gaps between its marks, so its centre is a mean and needn't be a level. Weight in a distant band can pull a mark far out, and the centre too.", "Densities of states are of both spins, and are converged to about 5%, except beside narrow peaks and in dips. Those at the Fermi level are averaged over about 0.1 eV, so beside a steep edge they take in its tail.", "The rest of the states lies in shells that aren't named, such as most elements' outer s, or in no orbital, as between the atoms. Most metals' empty p shells aren't projected on, so their neighbours' counts and shares take in part of that weight.", "The remaining notes are on the crystal's structure and ground state.", "A real form can lie above another if it is made at high pressure or temperature. DFT can also misrank two forms, as r²SCAN puts rutile above anatase, and hcp Co above bcc."], "caution": "The crystal's structure or ground state is in some doubt; see the notes after the results.", "structure": {"cell": {"a": 4.505, "b": 2.838, "c": 4.86}, "sites": [["Ti", "2e", 0.25, 0, 0.193], ["Pd", "2f", 0.25, 0.5, 0.6823]], "relaxed_in": "r²SCAN", "starting_structure": "a calculated one from the Materials Project"}, "values": {"filled_shells": {"Ti 3d": {"electrons_per_atom": 2.8, "centre_eV": -1.77, "lower_mark_eV": -4.7, "upper_mark_eV": -0.2}, "Pd 4d": {"electrons_per_atom": 9.2, "centre_eV": -3.81, "lower_mark_eV": -5.0, "upper_mark_eV": -2.3}}, "states_at_the_fermi_level_per_eV_per_atom": 0.91, "mean_states_per_eV_per_atom_in_ranges_from_the_fermi_level": {"−1.5 to 0 eV": 0.8, "−0.3 to 0 eV": 0.98, "0 to 0.3 eV": 0.93, "0 to 1.5 eV": 1.03}, "shares_at_the_fermi_level_percent": {"Ti 3d": 73, "Pd 4d": 11, "the rest": 16}, "states_at_the_fermi_level_per_eV_per_atom_of_its_element": {"Ti 3d": 1.34, "Pd 4d": 0.2}}, "ground_state": {"method": "r²SCAN", "program": "our DFT code", "energy_above_hull_meV_per_atom": 6, "magnetic_order": "antiferromagnetic", "kind_of_order_is_decided_in_this_method": false}, "notes_on_the_results": {"notes": ["Within 1.5 eV of the Fermi level the density of states, per eV and atom and averaged over about 0.1 eV, is highest (1.42) at +1.40 eV. Within 1.5 eV of the Fermi level it is lowest (0.39) at the lower end of that range.", "The remaining notes are on the crystal's structure and ground state.", "The crystal's relaxation began in space group Pm-3m with 2 atoms in the primitive cell, and didn't keep that symmetry.", "The crystal lies 6 meV per atom above another structure of this formula, one built by analogy in space group P31m.", "The magnetic order is undecided, since the lowest states are too close to rank with confidence. DFT often gives a metal weak moments that the real one lacks, so this one's may not be real.", "Against the structure on which the magnetic orders were first compared, the lowest one's relaxation strains the crystal by up to 10.8% and shifts atoms by up to 0.30 Å."]}, "run_times": {"this_property": ["Our DFT code, r²SCAN single point with density of states (8 atoms, 384 k-points, 2,415-point k-mesh for the density of states, spin-polarised): 30 s on 16 vCPUs (AMD EPYC)."]}}